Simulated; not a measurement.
{"series": "Loss of a proton from Au(III) with 1 × oxalate, at a net charge of q", "what_changes": "the net charge q, by protons", "about": "These values are gathered from the members' own records, and the series may have further members that aren't given here. A pair of members is compared in the methods that have both. The methods disagree on it if two put it in opposite orders, each by more than any stated margin, and it's otherwise too close to tell if one is within that margin. Signs are counted likewise. A percentage is null where the mean size is within the margin. Agreement between methods doesn't show that they're right.", "quantities": [{"quantity": "pKa, with 12 outer waters", "methods_and_checks": ["Single points in def2-TZVPD and SMD water, with any CCSD(T) in a local approximation (DLPNO) and near its basis limit, on B3LYP-D4's structures and vibrations of the lowest forms that a learned potential proposed, at 25 °C. Any CCSD(T) has ωB97M-V's outer waters. All methods share their arrangements, which scatter by about 6 kJ/mol a solute, so small differences between members may be chance. Against 183 pKa values of complexes and oxoacids that were measured, or follow from measured constants, ωB97M-V's values with 12 outer waters were 1.6 powers of ten off on average (26% of their mean size), with a mean error of −0.3. The other methods' average misses were: PBE0-D3(BJ) 2.2, r²SCAN-D4 2.6, CCSD(T) 2.1 (on 81). Between like-charged cases that differ only in the ion or the ligand, the 1548 changes were off by 55% of their measured mean size, and 90% of the 1221 of a power of ten or more had the right sign. Within one oxidation state, the 563 changes were off by 80% of their measured mean size, and 85% of the 362 of a power of ten or more had the right sign. The check of ωB97M-V, whose marks were 2 powers of ten, 50% and 85%, was missed. "], "members": [{"member": "q = +2", "note": "[Au(C₂HO₄)(H₂O)₃]²⁺ ⇌ [Au(C₂O₄)(H₂O)₂]⁺ + H₂O + H⁺. Its record lists a doubt.", "ωB97M-V": -5.6, "PBE0-D3(BJ)": -7.6, "r²SCAN-D4": -7.6, "CCSD(T)": -8.8}, {"member": "q = +1", "note": "[Au(C₂O₄)(H₂O)₂]⁺ ⇌ [Au(C₂O₄)(OH)(H₂O)] + H⁺.", "ωB97M-V": -2.5, "PBE0-D3(BJ)": -1.7, "r²SCAN-D4": -2.5, "CCSD(T)": -1.1}], "agreement": {"margin": 0.5, "all methods": {"on_each_member's_sign": {"agree": 2, "disagree": 0}, "on_each_pair's_order": {"agree": 1, "disagree": 0}}, "PBE0-D3(BJ) against ωB97M-V": {"on_each_member's_sign": {"agree": 2, "disagree": 0}, "on_each_pair's_order": {"agree": 1, "disagree": 0}, "mean_difference": -0.6, "mean_absolute_difference_as_percent_of_the_mean_size": 34.6, "mean_absolute_difference_in_changes_between_members_as_percent_of_their_mean_size": 90.3}, "r²SCAN-D4 against ωB97M-V": {"on_each_member's_sign": {"agree": 2, "disagree": 0}, "on_each_pair's_order": {"agree": 1, "disagree": 0}, "mean_difference": -1.0, "mean_absolute_difference_as_percent_of_the_mean_size": 24.7, "mean_absolute_difference_in_changes_between_members_as_percent_of_their_mean_size": 64.5}, "CCSD(T) against ωB97M-V": {"on_each_member's_sign": {"agree": 2, "disagree": 0}, "on_each_pair's_order": {"agree": 1, "disagree": 0}, "mean_difference": -0.9, "mean_absolute_difference_as_percent_of_the_mean_size": 56.8, "mean_absolute_difference_in_changes_between_members_as_percent_of_their_mean_size": 148.4}}}, {"quantity": "pKa, with no outer waters", "methods_and_checks": ["Single points in def2-TZVPD and SMD water, with any CCSD(T) in a local approximation (DLPNO) and near its basis limit, on B3LYP-D4's structures and vibrations of the lowest forms that a learned potential proposed, at 25 °C. Each species' form was chosen by ωB97M-V, allowing for outer waters, and so needn't be its lowest without them, or in another method. Against 184 pKa values of complexes and oxoacids that were measured, or follow from measured constants, ωB97M-V's values with no outer waters were 3.7 powers of ten off on average (61% of their mean size), with a mean error of −1.6. The other methods' average misses were: PBE0-D3(BJ) 3.7, r²SCAN-D4 3.6, LC-ωPBE-D3(BJ) 3.8, CCSD(T) 4.3 (on 98). Between like-charged cases that differ only in the ion or the ligand, the 1583 changes were off by 91% of their measured mean size, and 87% of the 1256 of a power of ten or more had the right sign. Within one oxidation state, the 564 changes were off by 118% of their measured mean size, and 85% of the 363 of a power of ten or more had the right sign. The check of ωB97M-V, whose marks were 2 powers of ten, 50% and 85%, was missed. "], "members": [{"member": "q = +2", "note": "[Au(C₂HO₄)(H₂O)₃]²⁺ ⇌ [Au(C₂O₄)(H₂O)₂]⁺ + H₂O + H⁺. Its record lists a doubt.", "ωB97M-V": -21.1, "PBE0-D3(BJ)": -19.0, "r²SCAN-D4": -20.4, "LC-ωPBE-D3(BJ)": -18.8, "CCSD(T)": -22.6}, {"member": "q = +1", "note": "[Au(C₂O₄)(H₂O)₂]⁺ ⇌ [Au(C₂O₄)(OH)(H₂O)] + H⁺.", "ωB97M-V": -9.5, "PBE0-D3(BJ)": -7.2, "r²SCAN-D4": -8.0, "LC-ωPBE-D3(BJ)": -7.1, "CCSD(T)": -6.5}], "agreement": {"margin": 0.5, "all methods": {"on_each_member's_sign": {"agree": 2, "disagree": 0}, "on_each_pair's_order": {"agree": 1, "disagree": 0}}, "PBE0-D3(BJ) against ωB97M-V": {"on_each_member's_sign": {"agree": 2, "disagree": 0}, "on_each_pair's_order": {"agree": 1, "disagree": 0}, "mean_difference": 2.2, "mean_absolute_difference_as_percent_of_the_mean_size": 14.4, "mean_absolute_difference_in_changes_between_members_as_percent_of_their_mean_size": 1.7}, "r²SCAN-D4 against ωB97M-V": {"on_each_member's_sign": {"agree": 2, "disagree": 0}, "on_each_pair's_order": {"agree": 1, "disagree": 0}, "mean_difference": 1.1, "mean_absolute_difference_as_percent_of_the_mean_size": 7.2, "mean_absolute_difference_in_changes_between_members_as_percent_of_their_mean_size": 6.9}, "LC-ωPBE-D3(BJ) against ωB97M-V": {"on_each_member's_sign": {"agree": 2, "disagree": 0}, "on_each_pair's_order": {"agree": 1, "disagree": 0}, "mean_difference": 2.35, "mean_absolute_difference_as_percent_of_the_mean_size": 15.4, "mean_absolute_difference_in_changes_between_members_as_percent_of_their_mean_size": 0.9}, "CCSD(T) against ωB97M-V": {"on_each_member's_sign": {"agree": 2, "disagree": 0}, "on_each_pair's_order": {"agree": 1, "disagree": 0}, "mean_difference": 0.75, "mean_absolute_difference_as_percent_of_the_mean_size": 14.7, "mean_absolute_difference_in_changes_between_members_as_percent_of_their_mean_size": 38.8}}}]}